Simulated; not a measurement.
{"material": "amorphous B₀.₆Ta₀.₄O₁.₉ on 4H-SiC", "family": "amorphous insulators on GaN and silicon carbide", "design": {"channel": "4H-SiC", "host": "B", "guest": "Ta", "share": 0.4, "nitrogen": 0}, "what": "one cell of amorphous B₀.₆Ta₀.₄O₁.₉", "formula": "Ta16B24O76", "method": "Quenched from the melt with the learned potential PET-MAD, which also gave the vibrations, and relaxed with its cell in r²SCAN (our DFT code). The gap with vibrations is from one snapshot, so its difference from the gap at rest is noisy. A gap is at Γ. It passes over one filled level for every 20 anions, and up to as many empty ones that are spread over fewer than ten atoms. The optical permittivity is from r²SCAN in VASP.", "check_against_measurements": {"summary": "Barriers for holes were compared with 18 photoemission values from three groups, mostly of simple oxides on GaN. A change of insulator within one group's values was 0.63 eV off, against 1.03 eV for predicting no change, but among the metal oxides alone it was hardly better than predicting no change. Barriers for electrons failed the same check (1.6 eV off, no better than no change), and oxynitrides, the interface's own dipole and the other properties are unchecked.", "properties": {"barrier for holes": {"bar": "missed, with an error in a change of 0.63 eV, where 0.5 was allowed and predicting no change gives 1.03", "least_change_taken_as_resolved": "0.65 eV"}}, "failed": {"barrier for electrons": "an error in a change of 1.63 eV, against a bar of 0.50 and 1.60 for predicting no change"}}, "caveats": ["The hybrid's gaps of these glasses can miss those of real films by about 2 eV either way. Silica's is 9.9 eV against a measured 8.9 (Afanas'ev and Stesmans, 2000), and MgO's barriers on GaN are 2.3 eV for holes and 0.1 for electrons, against a measured 1.2 and 2.8 (Supardan and colleagues, 2019)."], "caution": "Some of these results are doubtful; see the notes after them.", "quench_ps": 14.4, "partly_crystallised": false, "density_g_cm3": 4.456, "optical_permittivity_zz": 3.041, "gap_ev": {"r2scan": 4.249, "hse06": 5.377, "dielectric_dependent_pbe0": 6.92, "dielectric_dependent_pbe0_with_vibrations": 6.653}, "cations": {"B": {"anions_around": 3.042, "median_bond_angstrom": 1.368}, "Ta": {"anions_around": 5.562, "median_bond_angstrom": 1.934}}, "largest_force_left_ev_angstrom": 0.048, "structure_from_learned_potential": {"lattice_angstrom": [[11.764, 0.0, 0.0], [0.0, 11.764, 0.0], [0.0, 0.0, 11.764]], "sites_fractional": [["O", 0.7631, 0.6046, 0.8199], ["O", 0.5534, 0.4457, 0.645], ["O", 0.1894, 0.4222, 0.6717], ["O", 0.8541, 0.6269, 0.436], ["B", 0.0001, 0.1396, 0.8896], ["B", 0.667, 0.7715, 0.4915], ["B", 0.0793, 0.3543, 0.4366], ["B", 0.6306, 0.0369, 0.4658], ["O", 0.9933, 0.8706, 0.0031], ["O", 0.7538, 0.8331, 0.544], ["O", 0.0278, 0.0332, 0.2217], ["Ta", 0.5316, 0.0091, 0.9206], ["O", 0.8892, 0.484, 0.0692], ["O", 0.3732, 0.3791, 0.1609], ["B", 0.2655, 0.4865, 0.7353], ["Ta", 0.7173, 0.8378, 0.2355], ["B", 0.0309, 0.7913, 0.0782], ["O", 0.8573, 0.8613, 0.8251], ["O", 0.1671, 0.9247, 0.3216], ["B", 0.9657, 0.1051, 0.1578], ["O", 0.4546, 0.2235, 0.236], ["B", 0.0303, 0.3007, 0.2359], ["O", 0.2397, 0.8199, 0.5321], ["B", 0.8226, 0.5488, 0.7378], ["O", 0.0889, 0.6228, 0.5759], ["O", 0.7473, 0.3604, 0.9578], ["B", 0.1277, 0.5492, 0.4939], ["O", 0.0821, 0.3903, 0.1823], ["O", 0.509, 0.9962, 0.7618], ["O", 0.5999, 0.7389, 0.139], ["O", 0.6927, 0.0113, 0.9282], ["O", 0.8939, 0.0705, 0.071], ["O", 0.0125, 0.7917, 0.6472], ["B", 0.791, 0.9417, 0.5313], ["O", 0.7852, 0.6744, 0.2281], ["O", 0.8549, 0.8595, 0.31], ["O", 0.0304, 0.763, 0.4451], ["O", 0.0553, 0.4675, 0.4527], ["O", 0.878, 0.9808, 0.5999], ["B", 0.4126, 0.3288, 0.263], ["Ta", 0.6532, 0.577, 0.207], ["Ta", 0.4954, 0.6115, 0.6412], ["O", 0.8809, 0.4537, 0.7736], ["Ta", 0.0391, 0.5245, 0.0958], ["O", 0.1509, 0.3012, 0.5104], ["O", 0.9356, 0.053, 0.845], ["O", 0.0532, 0.6817, 0.0465], ["O", 0.567, 0.6407, 0.7828], ["Ta", 0.4906, 0.3606, 0.5294], ["O", 0.043, 0.8214, 0.1945], ["Ta", 0.8467, 0.9496, 0.9714], ["B", 0.2269, 0.9752, 0.716], ["Ta", 0.4434, 0.2462, 0.0278], ["O", 0.5075, 0.5775, 0.2661], ["O", 0.2949, 0.0674, 0.6979], ["O", 0.9744, 0.2217, 0.1703], ["O", 0.8345, 0.5899, 0.631], ["O", 0.3539, 0.5444, 0.6931], ["Ta", 0.3685, 0.5845, 0.3622], ["B", 0.2246, 0.3535, 0.5846], ["O", 0.1843, 0.9508, 0.1225], ["Ta", 0.9053, 0.3946, 0.92], ["O", 0.6129, 0.6901, 0.5531], ["B", 0.5939, 0.7682, 0.0226], ["O", 0.4026, 0.745, 0.6233], ["O", 0.5, 0.2061, 0.599], ["O", 0.5052, 0.0841, 0.0797], ["O", 0.295, 0.1777, 0.074], ["Ta", 0.5109, 0.0653, 0.2451], ["O", 0.031, 0.2915, 0.3517], ["O", 0.2351, 0.5595, 0.4534], ["O", 0.3683, 0.3632, 0.9403], ["Ta", 0.9345, 0.7132, 0.3259], ["B", 0.7071, 0.4181, 0.4142], ["O", 0.7115, 0.4675, 0.3077], ["O", 0.3485, 0.9892, 0.9344], ["B", 0.2875, 0.4459, 0.9416], ["O", 0.7447, 0.0193, 0.457], ["O", 0.6564, 0.7019, 0.952], ["O", 0.2788, 0.869, 0.7218], ["O", 0.6242, 0.3414, 0.4365], ["B", 0.0469, 0.7281, 0.5561], ["B", 0.0997, 0.9359, 0.2155], ["Ta", 0.9608, 0.9227, 0.7219], ["B", 0.6613, 0.6514, 0.8483], ["B", 0.8251, 0.5541, 0.5216], ["B", 0.6636, 0.3883, 0.0294], ["O", 0.7789, 0.4496, 0.4995], ["O", 0.245, 0.4948, 0.8492], ["O", 0.6509, 0.4985, 0.071], ["O", 0.4065, 0.3816, 0.3623], ["B", 0.3057, 0.8068, 0.6281], ["O", 0.5747, 0.1041, 0.3888], ["O", 0.955, 0.2463, 0.8936], ["Ta", 0.2982, 0.891, 0.3966], ["O", 0.007, 0.5992, 0.2455], ["O", 0.6425, 0.7904, 0.3779], ["O", 0.1122, 0.9848, 0.7292], ["O", 0.7808, 0.859, 0.0825], ["O", 0.3609, 0.7436, 0.3568], ["B", 0.3002, 0.4702, 0.148], ["O", 0.1071, 0.1174, 0.9293], ["O", 0.4601, 0.5357, 0.4879], ["O", 0.4887, 0.1751, 0.8961], ["O", 0.5726, 0.9862, 0.5516], ["Ta", 0.2293, 0.0503, 0.0105], ["O", 0.2472, 0.4894, 0.046], ["O", 0.4007, 0.9615, 0.2764], ["Ta", 0.4451, 0.0615, 0.6258], ["O", 0.532, 0.8583, 0.9874], ["O", 0.3363, 0.3366, 0.5712], ["O", 0.3597, 0.0052, 0.4942], ["O", 0.2792, 0.5433, 0.2317], ["O", 0.5845, 0.3131, 0.0663], ["O", 0.051, 0.4555, 0.9449], ["O", 0.6434, 0.9789, 0.22]]}, "structure_after_r2scan": {"lattice_angstrom": [[11.84, -0.039, -0.015], [-0.039, 11.703, 0.093], [-0.015, 0.093, 11.756]], "sites_fractional": [["O", 0.7637, 0.6095, 0.8211], ["O", 0.5528, 0.4439, 0.6468], ["O", 0.1909, 0.4201, 0.6759], ["O", 0.8553, 0.6282, 0.4369], ["B", 0.0037, 0.1385, 0.8861], ["B", 0.6685, 0.7725, 0.4931], ["B", 0.0839, 0.3493, 0.4402], ["B", 0.6258, 0.0364, 0.4683], ["O", 0.9894, 0.8688, 0.0008], ["O", 0.7545, 0.835, 0.5448], ["O", 0.0332, 0.0332, 0.2159], ["Ta", 0.5325, 0.0135, 0.9214], ["O", 0.8924, 0.4754, 0.0736], ["O", 0.3668, 0.3799, 0.1614], ["B", 0.2653, 0.4882, 0.7372], ["Ta", 0.7175, 0.841, 0.2367], ["B", 0.0284, 0.7895, 0.0764], ["O", 0.8555, 0.8618, 0.823], ["O", 0.1672, 0.9211, 0.3179], ["B", 0.9684, 0.1057, 0.1545], ["O", 0.4554, 0.2275, 0.235], ["B", 0.0332, 0.2981, 0.2396], ["O", 0.2402, 0.8144, 0.5289], ["B", 0.8228, 0.5524, 0.7408], ["O", 0.0897, 0.6199, 0.5751], ["O", 0.747, 0.3595, 0.9587], ["B", 0.1307, 0.5472, 0.4945], ["O", 0.0866, 0.3886, 0.1861], ["O", 0.508, 0.9975, 0.7635], ["O", 0.6019, 0.7403, 0.1391], ["O", 0.6925, 0.0158, 0.9253], ["O", 0.8978, 0.0722, 0.0668], ["O", 0.0098, 0.7894, 0.6425], ["B", 0.7909, 0.945, 0.5329], ["O", 0.7846, 0.6769, 0.2295], ["O", 0.8546, 0.8621, 0.3102], ["O", 0.0331, 0.7598, 0.4417], ["O", 0.0615, 0.4633, 0.4525], ["O", 0.881, 0.9823, 0.598], ["B", 0.4105, 0.3307, 0.2627], ["Ta", 0.6526, 0.5782, 0.2067], ["Ta", 0.4974, 0.6099, 0.642], ["O", 0.8793, 0.4567, 0.7785], ["Ta", 0.0406, 0.5225, 0.0975], ["O", 0.153, 0.2965, 0.5173], ["O", 0.9387, 0.0525, 0.8407], ["O", 0.0535, 0.6808, 0.0452], ["O", 0.5673, 0.637, 0.785], ["Ta", 0.4902, 0.3598, 0.5308], ["O", 0.0389, 0.8196, 0.1933], ["Ta", 0.8462, 0.9523, 0.9678], ["B", 0.2284, 0.9706, 0.7141], ["Ta", 0.4383, 0.249, 0.0253], ["O", 0.5065, 0.5752, 0.2635], ["O", 0.2935, 0.0657, 0.6959], ["O", 0.9746, 0.2222, 0.1727], ["O", 0.8352, 0.5922, 0.6328], ["O", 0.3557, 0.5427, 0.6946], ["Ta", 0.3693, 0.5842, 0.3622], ["B", 0.2262, 0.3509, 0.5902], ["O", 0.1837, 0.9427, 0.1179], ["Ta", 0.9057, 0.3915, 0.9229], ["O", 0.6155, 0.6898, 0.5564], ["B", 0.5956, 0.7715, 0.0228], ["O", 0.4049, 0.7429, 0.6195], ["O", 0.5001, 0.2028, 0.5972], ["O", 0.509, 0.0886, 0.0784], ["O", 0.2959, 0.1717, 0.0752], ["Ta", 0.5107, 0.0686, 0.2447], ["O", 0.0367, 0.2855, 0.3553], ["O", 0.2381, 0.5603, 0.4553], ["O", 0.3582, 0.3658, 0.9409], ["Ta", 0.9351, 0.7141, 0.3234], ["B", 0.7056, 0.4202, 0.4179], ["O", 0.7104, 0.4702, 0.3109], ["O", 0.3491, 0.9874, 0.9349], ["B", 0.2805, 0.4508, 0.9424], ["O", 0.7402, 0.0246, 0.463], ["O", 0.6562, 0.7074, 0.9502], ["O", 0.2833, 0.8656, 0.7171], ["O", 0.6233, 0.3415, 0.4392], ["B", 0.0473, 0.7253, 0.5538], ["B", 0.101, 0.9332, 0.2115], ["Ta", 0.9618, 0.9194, 0.7202], ["B", 0.6615, 0.6536, 0.8489], ["B", 0.8247, 0.5565, 0.5238], ["B", 0.6636, 0.3915, 0.0275], ["O", 0.7755, 0.4521, 0.5042], ["O", 0.241, 0.5036, 0.8499], ["O", 0.6582, 0.5013, 0.0711], ["O", 0.4044, 0.382, 0.3625], ["B", 0.3078, 0.8032, 0.6239], ["O", 0.5702, 0.104, 0.3905], ["O", 0.9575, 0.2445, 0.8933], ["Ta", 0.298, 0.8902, 0.3937], ["O", 0.0029, 0.5974, 0.2442], ["O", 0.6437, 0.79, 0.3792], ["O", 0.1149, 0.9755, 0.7312], ["O", 0.7784, 0.8654, 0.0822], ["O", 0.3642, 0.7441, 0.355], ["B", 0.2953, 0.4715, 0.1493], ["O", 0.1107, 0.1166, 0.9237], ["O", 0.4625, 0.5356, 0.4875], ["O", 0.4822, 0.1794, 0.8935], ["O", 0.5675, 0.9799, 0.5517], ["Ta", 0.2297, 0.0465, 0.0079], ["O", 0.2417, 0.4925, 0.0473], ["O", 0.3996, 0.9645, 0.2741], ["Ta", 0.4432, 0.0583, 0.6251], ["O", 0.5332, 0.862, 0.9888], ["O", 0.3377, 0.3375, 0.5761], ["O", 0.3566, 0.0036, 0.4925], ["O", 0.2772, 0.5453, 0.2321], ["O", 0.5768, 0.3219, 0.0594], ["O", 0.0495, 0.457, 0.9455], ["O", 0.6426, 0.9816, 0.2238]]}, "notes_on_the_results": {"known_limit": "Against 12 measured cases on GaN and SiC, ten of this method's conduction edges were within about 0.8 eV, as often high as low. MgO's was about 3 eV too low, and that of an oxide of Al and Ti 1.5 eV too high. So a change in the barrier for electrons between insulators was no better than predicting none. "}, "run_times": ["r²SCAN and HSE06 on the channel's crystal in our DFT code (8 atoms): 8 s on 16 vCPUs (Intel Xeon).", "melt, quench and vibrations of the glass with PET-MAD, 6 runs (116 atoms): 1,143 to 2,749 s each on 4 vCPUs (AMD EPYC, Intel Xeon).", "r²SCAN relaxation of the glass in our DFT code, 6 runs (116 atoms): 215 to 746 s each on 16 vCPUs (AMD EPYC, Intel Xeon).", "levels of the glass in our DFT code, once with HSE06 and twice with dielectric-dependent PBE0, 6 runs (116 atoms): 225 to 488 s each on 16 vCPUs (AMD EPYC, Intel Xeon).", "melt and quench of the insulator on the channel with PET-MAD, 10 runs (290 atoms): 1,222 to 2,003 s each on 16 vCPUs (AMD EPYC).", "r²SCAN relaxation of the stack in our DFT code, 10 runs (386 atoms): 206 to 440 s each on 16 vCPUs (AMD EPYC, Intel Xeon)."]}